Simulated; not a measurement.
{"fragment": "NCCN", "formula": "C2N2", "face": "Ru(10-15)", "about": "Part of a survey of atoms and small clusters of C, B, Si and P, some with N or O, which a precursor or co-reactant might leave in the thermal atomic layer deposition of Ru on itself. The slab was cut from the crystal at rev-vdW-DF2's lattice (a = 2.711, c = 4.276 Å), and is 7.2 Å thick, with its lowest 50% of atoms held. It has narrow (0001) terraces, between steps of both close-packed sorts. In rev-vdW-DF2's tests of this slab with Cl, CO and an adatom, a finer k-mesh than the energies' moved an energy of adsorption by up to 0.01 eV (0.6%), a wider cell (where the site was the same) by 0.01 eV (0.6%), and more held layers by 0.13 eV (7.0%), where the percentages are of those energies' mean size.", "method": "Plane-wave PAW DFT. rev-vdW-DF2 made the structures and vibrations, from starts that learned potentials proposed, and r²SCAN+rVV10, optB88-vdW and RPBE are single points on those structures. optB88-vdW is close kin to rev-vdW-DF2, so their agreement shows little, and RPBE has no dispersion, so it binds large fragments too weakly. A star marks what is adsorbed. Each fragment is alone in its cell on a clean face, where a film that grows is crowded and rough. Energies are electronic, with no zero-point energy unless they say so. The slab is Ru80, with its lowest 40 atoms held, in a cell of 1.35 nm² by 25 Å, with a dipole correction. Its k-mesh is 2×2 shifted for structures and 3×3 for energies, which are extrapolated from a Gaussian smearing of 0.2 eV. Each energy had a search for lower electronic states. rev-vdW-DF2's also tested for a magnet, and the other methods have spin only where it found one. Free molecules and solids were relaxed in rev-vdW-DF2 too, in cells and meshes of their own, and each method has one cutoff for them and the slab. Atoms count as bonded within 1.22 times the sum of their covalent radii plus 0.1 Å, and hollows of different stacking aren't told apart. Wavenumbers are with the slab held still, so by the reduced mass the stretch of a bond to one of its atoms is too low, by up to about half where that atom is much the lighter.", "search": "The learned potential PET-MAD relaxed 112 starts, which were made by docking it at random sites. It then tried 64 changes to the lowest. Another learned potential relaxed 144 more starts. DFT relaxed 6 of the proposed structures. Its state came from none of those searches' starts, but from a second search or a saddle's descent.", "known_errors": ["Against 9 binding energies of H, O and small molecules on Ru, Rh and Ir, derived from measurements, the mean absolute error was 0.33 eV (29% of the mean size) in rev-vdW-DF2, 0.49 (43%) in r²SCAN+rVV10, 0.33 (29%) in optB88-vdW and 0.29 (25%) in RPBE. In rev-vdW-DF2, all of them were too strong. RPBE's error is mostly that of NH₃ and two alkanes, which it binds too weakly or not at all. In rev-vdW-DF2, 7 differences between them of over 0.2 eV (0.61 on average) were 25% off, and 100% had the right sign. So rev-vdW-DF2 missed our pass mark (0.2 eV and 25%, with differences under 50% off and 85% right in sign). Trends between faces are barely tested. No measured case had a halogen, a precursor or a large ligand, or was on Mo or a compound.", "No measured case had B, Si, P, a bare cluster or a C–C scission, and the error in an energy of formation grows with each atom.", "A random 75 early fragments were searched again, about three times as hard and from another seed. In rev-vdW-DF2 that found a state over 0.1 eV lower (3% of a mean formation energy) in 6 of them, by at most 0.8 eV. The larger ones among them had had about 50 to 65 starts on PET-MAD, where later ones have 112."], "formation_energy_eV": {"reaction": "2 NH3(g) + 2 CH4(g) → NCCN* + 7 H2(g)", "rev-vdW-DF2": 3.41, "r²SCAN+rVV10": 3.85, "optB88-vdW": 3.5, "RPBE": 5.03, "range": "1.62 eV, 41% of their mean size (0.44 eV without RPBE)", "signs": "agree"}, "in_rev-vdW-DF2": {"bonded": "N to 3 Ru; C to 2 Ru; C to 3 Ru; N to 2 Ru", "bonds_to_the_slab_Å": {"N1–Ru(s)": [2.01, 2.09, 2.15], "C2–Ru(s)": [2.1, 2.11], "C3–Ru(s)": [2.15, 2.29, 2.5], "N4–Ru(s)": [2.0, 2.05]}, "own_bonds_Å": {"N1–C2": 1.39, "C2–C3": 1.5, "C3–N4": 1.34}, "bader_charge_e": -1.62, "bader_charges_e": {"N1": -1.0, "C2": 0.14, "C3": 0.26, "N4": -1.01}, "work_function_eV": {"clean": 4.87, "with_it": 4.98}, "d_band_centre_of_the_bonded_atoms_when_clean_eV": -1.47, "largest_move_of_a_slab_atom_Å": 0.13, "wavenumbers_cm-1": "216 365 374 393 411 455 523 566 631 873 1041 1153", "poses_and_their_eV_above_it_on_the_structures_mesh": [["N to 3 Ru; C to 2 Ru; C to 3 Ru; N to 2 Ru", 0.0], ["N to 2 Ru (×2); C to 2 Ru (×2)", 0.1], ["N to 2 Ru (×2); C to 2 Ru; C to 3 Ru", 0.23], ["C to 2 Ru; N to 3 Ru", 0.29], ["N to 3 Ru; C to 3 Ru; C to 2 Ru; N to 2 Ru", 0.34]], "structure_Å": "N1 0.00 0.00 0.07; C2 0.86 -1.00 0.50; C3 0.33 -2.40 0.40; N4 1.16 -3.45 0.49; Ru(s) 0.29 1.44 -1.42; Ru(s) 0.54 -1.27 -1.58; Ru(s) -1.87 -0.16 -0.65; Ru(s) 2.86 -0.97 -0.14; Ru(s) 0.81 -4.02 -1.45; Ru(s) -1.50 -2.85 -0.63; Ru(s) 3.05 -3.70 -0.10"}, "run_times": ["a search for a fragment's poses with the learned potential PET-MAD (84 atoms): 942 s on 16 vCPUs (Intel Xeon).", "relaxations with a learned potential, and not DFT (84 atoms): 17 s on one shared H100.", "rev-vdW-DF2 relaxation of a slab, 7 runs (80 to 84 atoms): 45 to 412 s each on 16 vCPUs (AMD EPYC, Intel Xeon).", "rev-vdW-DF2 single point on a slab, with a search for lower electronic states, 4 runs (80 to 84 atoms): 31 to 743 s each on 16 vCPUs (AMD EPYC, Intel Xeon).", "r²SCAN+rVV10 single point on a slab, with a search for lower electronic states, 2 runs (80 to 84 atoms): 170 to 975 s each on 16 vCPUs (AMD EPYC, Intel Xeon).", "optB88-vdW single point on a slab, with a search for lower electronic states, 2 runs (80 to 84 atoms): 45 to 52 s each on 16 vCPUs (AMD EPYC).", "RPBE single point on a slab, with a search for lower electronic states, 2 runs (80 to 84 atoms): 39 to 114 s each on 16 vCPUs (AMD EPYC, Intel Xeon).", "rev-vdW-DF2 force constants of an adsorbate by finite differences in the DFT code (84 atoms): 497 s on 16 vCPUs (Intel Xeon)."]}